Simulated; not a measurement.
{"formula": "Sr2FeH6", "space_group": "Fm-3m", "property": "spin–orbit splittings at the band edges", "method": {"name": "r²SCAN with spin–orbit coupling", "program": "dft", "known_error": "In our tests on 11 semiconductors with no atom heavier than tellurium, r²SCAN's split-off energies were typically 5% under the measured ones (in Carrier and Wei, arXiv:cond-mat/0403409), while its gaps are usually too narrow, and its spin splittings have had only one test against measurement (Sakano et al., arXiv:1205.3005)."}, "notes": ["The bands, and so the gap, were made self-consistent with spin–orbit coupling, with no atom moved.", "The crystal has an inversion, which with time reversal keeps every level twofold, so no band's spins are split.", "The remaining notes are on the crystal's structure and ground state.", "The gap in r²SCAN is typically 20 to 30% too narrow, by our tests."], "values": {"r²SCAN_gap_without_the_coupling_eV": 1.86, "r²SCAN_gap_with_the_coupling_eV": 1.83, "valence_top_at": "Γ", "conduction_bottom_at": "X", "valence_split_off_energy_eV": 0.05, "valence_spin_splitting_meV": 0, "valence_spin_splitting_coefficient_α_eV_Å": 0, "conduction_spin_splitting_meV": 0, "conduction_spin_splitting_coefficient_α_eV_Å": 0}, "structure": {"cell": {"a": 7.403}, "sites": [["Sr", "8c", 0.25, 0.25, 0.25], ["Fe", "4a", 0, 0, 0], ["H", "24e", 0.218, 0, 0]], "relaxed_in": "r²SCAN", "starting_structure": "a calculated one from the Materials Project"}, "ground_state": {"method": "r²SCAN", "program": "dft", "energy_above_hull_meV_per_atom": 0, "magnetic_order": "none"}, "notes_on_the_results": {"notes": ["Without the coupling, the valence edge at Γ is a threefold level. With it, the edge there is twofold, counting spins, and a fourfold level lies 50 meV lower, which is the split-off energy. The coupling has the reverse of its sign in p orbitals, so papers often give this energy a minus sign.", "Without the coupling, the conduction edge isn't a threefold level that lies clear of the other bands, so it gets no split-off energy."]}, "run_times": {"this_property": ["r²SCAN+SOC single point with band energies (9 atoms, 5×5×5 k-mesh, with a search for the band edges over many further k-points): 6 s on 16 vCPUs (AMD EPYC)."]}}